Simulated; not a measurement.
{"series": "HCl* → Cl* + H* on IrAl(110)", "what_changes": "the layer that covers the face", "about": "These values are gathered from the members' own records, and the series may have further members that aren't given here. A pair of members is compared in the methods that have both. The methods disagree on it if two put it in opposite orders, each by more than any stated margin, and it's otherwise too close to tell if one is within that margin. Signs are counted likewise. A percentage is null where the mean size is within the margin. Agreement between methods doesn't show that they're right.", "quantities": [{"quantity": "the top above the free molecule, in eV", "methods_and_checks": ["Plane-wave PAW DFT. rev-vdW-DF2 made the structures and vibrations, from starts that learned potentials proposed, and r²SCAN+rVV10, optB88-vdW and RPBE are single points on those structures. optB88-vdW is close kin to rev-vdW-DF2, so their agreement shows little. RPBE has no dispersion, so it binds large fragments too weakly, to the slab and to each other. A star marks what is adsorbed. Energies are electronic, with no zero-point energy unless they say so. PET-MAD ran with D3 dispersion. A covered cell keeps its whole layer, and no barrier to getting through that is counted. Against 15 barriers of small molecules on Ru, Rh, Ir and NiAl, derived from measurements (three are those of functionals that match molecular beams, one of them RPBE), the mean absolute error was 0.41 eV (46% of the mean size) in rev-vdW-DF2, 0.50 (55%) in r²SCAN+rVV10, 0.35 (39%) in optB88-vdW and 0.16 (18%) in RPBE. On average rev-vdW-DF2 put the 7 from the gas 0.56 eV (77%) too low, the 5 splittings on the surface 0.29 eV (31%) too low and the 3 recombinations 0.28 eV (22%) too high. In rev-vdW-DF2, 29 differences between them of over 0.2 eV (0.87 on average) were 58% off, and 86% had the right sign. So rev-vdW-DF2 missed our pass mark (0.2 eV and 25%, with differences under 50% off and 85% right in sign). RPBE met it. Trends between faces are barely tested. No measured case had a halogen, a precursor or a large ligand, or was on Mo or a silicide. That check is of clean faces. Among spectators only two values were checked, water's binding among O on Ru and CO's barrier to burning among O on Rh (with 0.44 of a layer, against the measured 0.5), and the mean absolute error was 0.18 eV (20% of the mean size) in rev-vdW-DF2, 0.33 (37%) in r²SCAN+rVV10, 0.18 (21%) in optB88-vdW and 0.27 (30%) in RPBE. These are too few for a pass."], "members": [{"member": "none", "note": "The saddle's mode hardly changes the reacting Cl–H distance, so it's mainly another motion, such as a turn, a slide or an approach to the slab.", "rev-vdW-DF2": -0.22, "r²SCAN+rVV10": -0.27, "optB88-vdW": -0.22, "RPBE": 0.16}, {"member": "Cl*, 8 in the cell, or 7.8 a nm²", "note": "Its own record lists doubts. ", "rev-vdW-DF2": 0.63, "r²SCAN+rVV10": 0.55, "optB88-vdW": 0.67, "RPBE": 1.4}], "agreement": {"margin": 0.05, "all methods but RPBE": {"on_each_member's_sign": {"agree": 2, "disagree": 0}, "on_each_pair's_order": {"agree": 1, "disagree": 0}}, "all methods": {"on_each_member's_sign": {"agree": 1, "disagree": 1}, "on_each_pair's_order": {"agree": 1, "disagree": 0}}, "r²SCAN+rVV10 against rev-vdW-DF2": {"on_each_member's_sign": {"agree": 2, "disagree": 0}, "on_each_pair's_order": {"agree": 1, "disagree": 0}, "mean_difference": -0.065, "mean_absolute_difference_as_percent_of_the_mean_size": 15.3, "mean_absolute_difference_in_changes_between_members_as_percent_of_their_mean_size": 3.5}, "optB88-vdW against rev-vdW-DF2": {"on_each_member's_sign": {"agree": 2, "disagree": 0}, "on_each_pair's_order": {"agree": 1, "disagree": 0}, "mean_difference": 0.02, "mean_absolute_difference_as_percent_of_the_mean_size": 4.7, "mean_absolute_difference_in_changes_between_members_as_percent_of_their_mean_size": 4.7}, "RPBE against rev-vdW-DF2": {"on_each_member's_sign": {"agree": 1, "disagree": 1}, "on_each_pair's_order": {"agree": 1, "disagree": 0}, "mean_difference": 0.575, "mean_absolute_difference_as_percent_of_the_mean_size": 135.3, "mean_absolute_difference_in_changes_between_members_as_percent_of_their_mean_size": 45.9}}}]}